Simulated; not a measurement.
{"material": "amorphous Ba₀.₅P₀.₅O₁.₅N₀.₁₇ on GaN", "family": "amorphous insulators on GaN and silicon carbide", "design": {"channel": "GaN", "host": "Ba", "guest": "P", "share": 0.5, "nitrogen": 0.1}, "what": "one periodic stack of amorphous Ba₀.₅P₀.₅O₁.₅N₀.₁₇ and GaN(0001), with two interfaces", "formula": "Ba20Ga120H18N128O67P20", "method": "Quenched from the melt with the learned potential PET-MAD, and partly relaxed in r²SCAN with the channel's inner planes held. The barriers use this stack's line-up, HSE06 edges for the channel, and dielectric-dependent PBE0 edges for the vibrating glass. The channel is two mirrored halves, whose backs are capped with hydrogen and face each other across a gap.", "check_against_measurements": {"summary": "Barriers for holes were compared with 18 photoemission values from three groups, mostly of simple oxides on GaN. A change of insulator within one group's values was 0.63 eV off, against 1.03 eV for predicting no change, but among the metal oxides alone it was hardly better than predicting no change. Barriers for electrons failed the same check (1.6 eV off, no better than no change), and oxynitrides, the interface's own dipole and the other properties are unchecked.", "properties": {"barrier for holes": {"bar": "missed, with an error in a change of 0.63 eV, where 0.5 was allowed and predicting no change gives 1.03", "least_change_taken_as_resolved": "0.65 eV"}}, "failed": {"barrier for electrons": "an error in a change of 1.63 eV, against a bar of 0.50 and 1.60 for predicting no change"}}, "known_limit": "Against 12 measured cases on GaN and SiC, ten of this method's conduction edges were within about 0.8 eV, as often high as low. MgO's was about 3 eV too low, and that of an oxide of Al and Ti 1.5 eV too high. So a change in the barrier for electrons between insulators was no better than predicting none.", "caveats": ["By our own rule, a cell is partly crystallised if its cations' strongest Bragg peak is over half a perfect crystal's. Glassy ones have 0.15 to 0.4 of it, and some lie between.", "The hybrid's gaps of these glasses can miss those of real films by about 2 eV either way. Silica's is 9.9 eV against a measured 8.9 (Afanas'ev and Stesmans, 2000), and MgO's barriers on GaN are 2.3 eV for holes and 0.1 for electrons, against a measured 1.2 and 2.8 (Supardan and colleagues, 2019)."], "quench_ps": 13.8, "partly_crystallised": false, "strongest_bragg_peak_of_the_cations": 0.21, "barriers_ev": {"electrons": 2.323, "holes": 1.488}, "r2scan_gap_at_one_k_point_ev": 0.08, "largest_force_left_ev_angstrom": 0.221, "structure_from_learned_potential": {"lattice_angstrom": [[9.567, 5.524, 0.0], [-9.567, 5.524, 0.0], [0.0, 0.0, 49.741]], "sites_fractional": [["Ga", 0.006, 0.5013, 0.5621], ["Ga", 0.168, 0.829, 0.5636], ["Ga", 0.0056, 0.0026, 0.5643], ["Ga", 0.1671, 0.3305, 0.5629], ["Ga", 0.337, 0.6683, 0.5609], ["Ga", 0.3326, 0.1689, 0.5644], ["Ga", 0.504, 0.5021, 0.5624], ["Ga", 0.6678, 0.8317, 0.5626], ["Ga", 0.5054, 0.0034, 0.5632], ["Ga", 0.6669, 0.3325, 0.5629], ["Ga", 0.832, 0.6684, 0.564], ["Ga", 0.8335, 0.1687, 0.5622], ["N", 0.1694, 0.6673, 0.5492], ["N", 0.3346, 0.0005, 0.5532], ["N", 0.1681, 0.1661, 0.5499], ["N", 0.3342, 0.4985, 0.5514], ["N", 0.5039, 0.8368, 0.5509], ["N", 0.5004, 0.3326, 0.5515], ["N", 0.669, 0.6677, 0.5493], ["N", 0.8365, 0.001, 0.5525], ["N", 0.6679, 0.1681, 0.5495], ["N", 0.8361, 0.5018, 0.5527], ["N", 0.0021, 0.8333, 0.5525], ["N", 0.0019, 0.333, 0.5509], ["Ga", 0.1668, 0.667, 0.5106], ["Ga", 0.3335, 0.0003, 0.5122], ["Ga", 0.1668, 0.1664, 0.5112], ["Ga", 0.3333, 0.4993, 0.5114], ["Ga", 0.501, 0.8343, 0.5112], ["Ga", 0.4997, 0.3329, 0.5117], ["Ga", 0.6671, 0.6668, 0.5108], ["Ga", 0.8342, 0.0001, 0.5119], ["Ga", 0.6667, 0.1668, 0.5108], ["Ga", 0.8336, 0.5005, 0.5119], ["Ga", 0.0002, 0.8334, 0.5121], ["Ga", 0.0005, 0.3332, 0.5113], ["N", 0.0, 0.5, 0.499], ["N", 0.1667, 0.8333, 0.499], ["N", 0.0, 0.0, 0.499], ["N", 0.1667, 0.3333, 0.499], ["N", 0.3333, 0.6667, 0.499], ["N", 0.3333, 0.1667, 0.499], ["N", 0.5, 0.5, 0.499], ["N", 0.6667, 0.8333, 0.499], ["N", 0.5, 0.0, 0.499], ["N", 0.6667, 0.3333, 0.499], ["N", 0.8333, 0.6667, 0.499], ["N", 0.8333, 0.1667, 0.499], ["Ga", 0.0, 0.5, 0.4596], ["Ga", 0.1667, 0.8333, 0.4596], ["Ga", 0.0, 0.0, 0.4596], ["Ga", 0.1667, 0.3333, 0.4596], ["Ga", 0.3333, 0.6667, 0.4596], ["Ga", 0.3333, 0.1667, 0.4596], ["Ga", 0.5, 0.5, 0.4596], ["Ga", 0.6667, 0.8333, 0.4596], ["Ga", 0.5, 0.0, 0.4596], ["Ga", 0.6667, 0.3333, 0.4596], ["Ga", 0.8333, 0.6667, 0.4596], ["Ga", 0.8333, 0.1667, 0.4596], ["N", 0.1667, 0.6667, 0.4468], ["N", 0.3333, 1.0, 0.4468], ["N", 0.1667, 0.1667, 0.4468], ["N", 0.3333, 0.5, 0.4468], ["N", 0.5, 0.8333, 0.4468], ["N", 0.5, 0.3333, 0.4468], ["N", 0.6667, 0.6667, 0.4468], ["N", 0.8333, 1.0, 0.4468], ["N", 0.6667, 0.1667, 0.4468], ["N", 0.8333, 0.5, 0.4468], ["N", 0.0, 0.8333, 0.4468], ["N", 1.0, 0.3333, 0.4468], ["Ga", 0.1667, 0.6667, 0.4074], ["Ga", 0.3333, 1.0, 0.4074], ["Ga", 0.1667, 0.1667, 0.4074], ["Ga", 0.3333, 0.5, 0.4074], ["Ga", 0.5, 0.8333, 0.4074], ["Ga", 0.5, 0.3333, 0.4074], ["Ga", 0.6667, 0.6667, 0.4074], ["Ga", 0.8333, 1.0, 0.4074], ["Ga", 0.6667, 0.1667, 0.4074], ["Ga", 0.8333, 0.5, 0.4074], ["Ga", 0.0, 0.8333, 0.4074], ["Ga", 1.0, 0.3333, 0.4074], ["N", 0.0, 0.5, 0.3946], ["N", 0.1667, 0.8333, 0.3946], ["N", 0.0, 0.0, 0.3946], ["N", 0.1667, 0.3333, 0.3946], ["N", 0.3333, 0.6667, 0.3946], ["N", 0.3333, 0.1667, 0.3946], ["N", 0.5, 0.5, 0.3946], ["N", 0.6667, 0.8333, 0.3946], ["N", 0.5, 0.0, 0.3946], ["N", 0.6667, 0.3333, 0.3946], ["N", 0.8333, 0.6667, 0.3946], ["N", 0.8333, 0.1667, 0.3946], ["Ga", 0.0, 0.5, 0.3552], ["Ga", 0.1667, 0.8333, 0.3552], ["Ga", 0.0, 0.0, 0.3552], ["Ga", 0.1667, 0.3333, 0.3552], ["Ga", 0.3333, 0.6667, 0.3552], ["Ga", 0.3333, 0.1667, 0.3552], ["Ga", 0.5, 0.5, 0.3552], ["Ga", 0.6667, 0.8333, 0.3552], ["Ga", 0.5, 0.0, 0.3552], ["Ga", 0.6667, 0.3333, 0.3552], ["Ga", 0.8333, 0.6667, 0.3552], ["Ga", 0.8333, 0.1667, 0.3552], ["N", 0.1667, 0.6667, 0.3423], ["N", 0.3333, 1.0, 0.3423], ["N", 0.1667, 0.1667, 0.3423], ["N", 0.3333, 0.5, 0.3423], ["N", 0.5, 0.8333, 0.3423], ["N", 0.5, 0.3333, 0.3423], ["N", 0.6667, 0.6667, 0.3423], ["N", 0.8333, 1.0, 0.3423], ["N", 0.6667, 0.1667, 0.3423], ["N", 0.8333, 0.5, 0.3423], ["N", 0.0, 0.8333, 0.3423], ["N", 1.0, 0.3333, 0.3423], ["H", 0.3333, 1.0, 0.3218], ["H", 0.1667, 0.1667, 0.3218], ["H", 0.3333, 0.5, 0.3218], ["H", 0.5, 0.8333, 0.3218], ["H", 0.6667, 0.6667, 0.3218], ["H", 0.6667, 0.1667, 0.3218], ["H", 0.8333, 0.5, 0.3218], ["H", 0.0, 0.8333, 0.3218], ["H", 1.0, 0.3333, 0.3218], ["Ga", 0.0055, 0.5055, 0.9988], ["Ga", 0.1666, 0.8403, 0.9977], ["Ga", 0.9935, 0.9956, 0.0019], ["Ga", 0.1697, 0.3341, 0.0015], ["Ga", 0.3362, 0.6635, 0.0028], ["Ga", 0.337, 0.1668, 0.0026], ["Ga", 0.5021, 0.5009, 0.0018], ["Ga", 0.6627, 0.8323, 0.9971], ["Ga", 0.4951, 0.994, 0.9953], ["Ga", 0.6655, 0.336, 0.0009], ["Ga", 0.8334, 0.6702, 0.9995], ["Ga", 0.8369, 0.1728, 0.0017], ["N", 0.1698, 0.6717, 0.0117], ["N", 0.3361, 0.0001, 0.0124], ["N", 0.1651, 0.1639, 0.0119], ["N", 0.334, 0.4964, 0.0148], ["N", 0.501, 0.834, 0.0121], ["N", 0.501, 0.3346, 0.0145], ["N", 0.6667, 0.6683, 0.0127], ["N", 0.8293, 0.0022, 0.0127], ["N", 0.6644, 0.1661, 0.0107], ["N", 0.8359, 0.5027, 0.0113], ["N", 0.9993, 0.8326, 0.0133], ["N", 0.0045, 0.3379, 0.013], ["Ga", 0.1668, 0.6679, 0.0517], ["Ga", 0.3341, 0.9987, 0.0517], ["Ga", 0.1663, 0.1661, 0.0525], ["Ga", 0.3337, 0.4996, 0.0534], ["Ga", 0.5015, 0.8347, 0.0516], ["Ga", 0.5004, 0.3339, 0.0533], ["Ga", 0.6672, 0.6678, 0.052], ["Ga", 0.8319, 0.9995, 0.0522], ["Ga", 0.6649, 0.1655, 0.0514], ["Ga", 0.834, 0.501, 0.0517], ["Ga", 0.0004, 0.8327, 0.0523], ["Ga", 0.0007, 0.3344, 0.0525], ["N", 0.0, 0.5, 0.0651], ["N", 0.1667, 0.8333, 0.0651], ["N", 0.0, 0.0, 0.0651], ["N", 0.1667, 0.3333, 0.0651], ["N", 0.3333, 0.6667, 0.0651], ["N", 0.3333, 0.1667, 0.0651], ["N", 0.5, 0.5, 0.0651], ["N", 0.6667, 0.8333, 0.0651], ["N", 0.5, 0.0, 0.0651], ["N", 0.6667, 0.3333, 0.0651], ["N", 0.8333, 0.6667, 0.0651], ["N", 0.8333, 0.1667, 0.0651], ["Ga", 0.0, 0.5, 0.1044], ["Ga", 0.1667, 0.8333, 0.1044], ["Ga", 0.0, 0.0, 0.1044], ["Ga", 0.1667, 0.3333, 0.1044], ["Ga", 0.3333, 0.6667, 0.1044], ["Ga", 0.3333, 0.1667, 0.1044], ["Ga", 0.5, 0.5, 0.1044], ["Ga", 0.6667, 0.8333, 0.1044], ["Ga", 0.5, 0.0, 0.1044], ["Ga", 0.6667, 0.3333, 0.1044], ["Ga", 0.8333, 0.6667, 0.1044], ["Ga", 0.8333, 0.1667, 0.1044], ["N", 0.1667, 0.6667, 0.1173], ["N", 0.3333, 1.0, 0.1173], ["N", 0.1667, 0.1667, 0.1173], ["N", 0.3333, 0.5, 0.1173], ["N", 0.5, 0.8333, 0.1173], ["N", 0.5, 0.3333, 0.1173], ["N", 0.6667, 0.6667, 0.1173], ["N", 0.8333, 1.0, 0.1173], ["N", 0.6667, 0.1667, 0.1173], ["N", 0.8333, 0.5, 0.1173], ["N", 0.0, 0.8333, 0.1173], ["N", 1.0, 0.3333, 0.1173], ["Ga", 0.1667, 0.6667, 0.1566], ["Ga", 0.3333, 1.0, 0.1566], ["Ga", 0.1667, 0.1667, 0.1566], ["Ga", 0.3333, 0.5, 0.1566], ["Ga", 0.5, 0.8333, 0.1566], ["Ga", 0.5, 0.3333, 0.1566], ["Ga", 0.6667, 0.6667, 0.1566], ["Ga", 0.8333, 1.0, 0.1566], ["Ga", 0.6667, 0.1667, 0.1566], ["Ga", 0.8333, 0.5, 0.1566], ["Ga", 0.0, 0.8333, 0.1566], ["Ga", 1.0, 0.3333, 0.1566], ["N", 0.0, 0.5, 0.1695], ["N", 0.1667, 0.8333, 0.1695], ["N", 0.0, 0.0, 0.1695], ["N", 0.1667, 0.3333, 0.1695], ["N", 0.3333, 0.6667, 0.1695], ["N", 0.3333, 0.1667, 0.1695], ["N", 0.5, 0.5, 0.1695], ["N", 0.6667, 0.8333, 0.1695], ["N", 0.5, 0.0, 0.1695], ["N", 0.6667, 0.3333, 0.1695], ["N", 0.8333, 0.6667, 0.1695], ["N", 0.8333, 0.1667, 0.1695], ["Ga", 0.0, 0.5, 0.2089], ["Ga", 0.1667, 0.8333, 0.2089], ["Ga", 0.0, 0.0, 0.2089], ["Ga", 0.1667, 0.3333, 0.2089], ["Ga", 0.3333, 0.6667, 0.2089], ["Ga", 0.3333, 0.1667, 0.2089], ["Ga", 0.5, 0.5, 0.2089], ["Ga", 0.6667, 0.8333, 0.2089], ["Ga", 0.5, 0.0, 0.2089], ["Ga", 0.6667, 0.3333, 0.2089], ["Ga", 0.8333, 0.6667, 0.2089], ["Ga", 0.8333, 0.1667, 0.2089], ["N", 0.1667, 0.6667, 0.2217], ["N", 0.3333, 1.0, 0.2217], ["N", 0.1667, 0.1667, 0.2217], ["N", 0.3333, 0.5, 0.2217], ["N", 0.5, 0.8333, 0.2217], ["N", 0.5, 0.3333, 0.2217], ["N", 0.6667, 0.6667, 0.2217], ["N", 0.8333, 1.0, 0.2217], ["N", 0.6667, 0.1667, 0.2217], ["N", 0.8333, 0.5, 0.2217], ["N", 0.0, 0.8333, 0.2217], ["N", 1.0, 0.3333, 0.2217], ["H", 0.3333, 1.0, 0.2422], ["H", 0.1667, 0.1667, 0.2422], ["H", 0.3333, 0.5, 0.2422], ["H", 0.5, 0.8333, 0.2422], ["H", 0.6667, 0.6667, 0.2422], ["H", 0.6667, 0.1667, 0.2422], ["H", 0.8333, 0.5, 0.2422], ["H", 0.0, 0.8333, 0.2422], ["H", 1.0, 0.3333, 0.2422], ["Ba", 0.5226, 0.8624, 0.6455], ["P", 0.1141, 0.6222, 0.7872], ["P", 0.3367, 0.4858, 0.9524], ["O", 0.9044, 0.5179, 0.6615], ["Ba", 0.1593, 0.0455, 0.9323], ["O", 0.8754, 0.8148, 0.6789], ["P", 0.7046, 0.0793, 0.8598], ["Ba", 0.2574, 0.7518, 0.9344], ["Ba", 0.7694, 0.1579, 0.714], ["O", 0.6611, 0.8088, 0.6991], ["O", 0.6524, 0.4371, 0.8426], ["O", 0.61, 0.1633, 0.7536], ["O", 0.8131, 0.1915, 0.5993], ["O", 0.3507, 0.9982, 0.756], ["O", 0.3515, 0.6191, 0.9661], ["N", 0.45, 0.2774, 0.7428], ["P", 0.9332, 0.4961, 0.6914], ["O", 0.855, 0.1597, 0.8477], ["O", 0.2402, 0.9404, 0.895], ["O", 0.6823, 0.6798, 0.8487], ["O", 0.4882, 0.321, 0.9222], ["O", 0.8021, 0.6801, 0.6012], ["O", 0.161, 0.1789, 0.6429], ["O", 0.5388, 0.5295, 0.599], ["P", 0.59, 0.6582, 0.7158], ["O", 0.2449, 0.4581, 0.8455], ["Ba", 0.2167, 0.9895, 0.8024], ["O", 0.7839, 0.9843, 0.6636], ["P", 0.4654, 0.1521, 0.7563], ["O", 0.9157, 0.3411, 0.7527], ["O", 0.0707, 0.8457, 0.855], ["O", 0.6465, 0.6635, 0.641], ["O", 0.8529, 0.8499, 0.9212], ["P", 0.186, 0.6569, 0.6102], ["Ba", 0.6292, 0.4241, 0.6624], ["O", 0.6851, 0.1723, 0.8802], ["Ba", 0.8985, 0.9326, 0.8489], ["O", 0.8642, 0.0606, 0.7637], ["P", 0.6738, 0.1764, 0.6113], ["O", 0.0553, 0.7066, 0.7726], ["O", 0.9607, 0.3362, 0.9174], ["Ba", 0.7611, 0.1681, 0.7955], ["N", 0.1778, 0.5547, 0.7646], ["Ba", 0.296, 0.7641, 0.7275], ["O", 0.7902, 0.4246, 0.7061], ["O", 0.1938, 0.7158, 0.8726], ["O", 0.4778, 0.6636, 0.733], ["Ba", 0.0642, 0.8049, 0.651], ["O", 0.9575, 0.9718, 0.9644], ["O", 0.7078, 0.6609, 0.7326], ["Ba", 0.0098, 0.4402, 0.857], ["Ba", 0.6049, 0.5977, 0.9075], ["Ba", 0.7453, 0.4641, 0.7587], ["N", 0.0941, 0.2881, 0.7769], ["Ba", 0.4735, 0.2092, 0.8706], ["O", 0.1988, 0.3535, 0.9624], ["P", 0.014, 0.1163, 0.7739], ["O", 0.679, 0.9418, 0.8733], ["O", 0.3265, 0.6824, 0.5983], ["N", 0.456, 0.2555, 0.7781], ["N", 0.4726, 0.4676, 0.9621], ["O", 0.6568, 0.2989, 0.6004], ["Ba", 0.9935, 0.3285, 0.6415], ["O", 0.9913, 0.3939, 0.6913], ["P", 0.1683, 0.1701, 0.6128], ["P", 0.6606, 0.6673, 0.6111], ["O", 0.6328, 0.3566, 0.9636], ["P", 0.492, 0.3323, 0.9526], ["O", 0.3431, 0.9616, 0.653], ["P", 0.8168, 0.9095, 0.6855], ["O", 0.2306, 0.9583, 0.6972], ["O", 0.6881, 0.5912, 0.8012], ["O", 0.8329, 0.7044, 0.962], ["P", 0.637, 0.5536, 0.8298], ["O", 0.4741, 0.9797, 0.695], ["N", 0.0205, 0.5033, 0.9603], ["O", 0.0362, 0.6402, 0.7038], ["O", 0.1611, 0.7786, 0.6008], ["O", 0.327, 0.9474, 0.8484], ["N", 0.6845, 0.8309, 0.9593], ["O", 0.1644, 0.866, 0.9618], ["O", 0.224, 0.7191, 0.8075], ["P", 0.8261, 0.8357, 0.9519], ["O", 0.4655, 0.4973, 0.8256], ["P", 0.3422, 0.397, 0.8473], ["O", 0.6854, 0.1803, 0.6413], ["Ba", 0.234, 0.2029, 0.7053], ["O", 0.1916, 0.6469, 0.6402], ["O", 0.2849, 0.2471, 0.8382], ["P", 0.2035, 0.8602, 0.8679], ["O", 0.4184, 0.4247, 0.8739], ["O", 0.5512, 0.0338, 0.6006], ["O", 0.8721, 0.2218, 0.9623], ["O", 0.0606, 0.518, 0.5989], ["O", 0.5258, 0.5386, 0.6958], ["Ba", 0.3852, 0.4582, 0.773], ["Ba", 0.9817, 0.8308, 0.7307], ["O", 0.0449, 0.0287, 0.6016], ["P", 0.3747, 0.0232, 0.6815], ["O", 0.3067, 0.1848, 0.6015], ["Ba", 0.6857, 0.0322, 0.9289], ["O", 0.6521, 0.7958, 0.5997], ["O", 0.4877, 0.9684, 0.9591], ["O", 0.3406, 0.5092, 0.9226], ["O", 0.1504, 0.2923, 0.6002], ["O", 0.0073, 0.0465, 0.8015], ["N", 0.9937, 0.4635, 0.7986], ["O", 0.3684, 0.1967, 0.9645], ["Ba", 0.4181, 0.7618, 0.8425], ["O", 0.9135, 0.0161, 0.7066], ["P", 0.0432, 0.3994, 0.7716], ["P", 0.96, 0.3606, 0.9469], ["O", 0.4347, 0.1827, 0.6821], ["O", 0.6017, 0.0387, 0.8358], ["O", 0.104, 0.081, 0.755]]}, "structure_after_r2scan": {"lattice_angstrom": [[9.567, 5.524, 0.0], [-9.567, 5.524, 0.0], [0.0, 0.0, 49.741]], "sites_fractional": [["Ga", 0.0051, 0.5011, 0.5623], ["Ga", 0.1675, 0.8294, 0.5637], ["Ga", 0.0052, 0.0023, 0.5648], ["Ga", 0.1668, 0.3302, 0.5632], ["Ga", 0.3363, 0.6681, 0.5614], ["Ga", 0.3323, 0.1685, 0.5647], ["Ga", 0.5033, 0.5009, 0.5626], ["Ga", 0.6674, 0.8308, 0.5633], ["Ga", 0.5053, 0.0031, 0.5636], ["Ga", 0.6666, 0.3321, 0.5634], ["Ga", 0.8315, 0.6678, 0.5644], ["Ga", 0.8337, 0.1685, 0.5626], ["N", 0.169, 0.6672, 0.5495], ["N", 0.3347, 0.0004, 0.5535], ["N", 0.1677, 0.1657, 0.5503], ["N", 0.3339, 0.4985, 0.5518], ["N", 0.5036, 0.8363, 0.5514], ["N", 0.5002, 0.3319, 0.5518], ["N", 0.6685, 0.6672, 0.5498], ["N", 0.8359, 0.0003, 0.553], ["N", 0.6679, 0.1679, 0.55], ["N", 0.8353, 0.5012, 0.553], ["N", 0.0013, 0.8331, 0.5529], ["N", 0.0018, 0.333, 0.5512], ["Ga", 0.1668, 0.667, 0.5107], ["Ga", 0.3335, 0.0004, 0.5122], ["Ga", 0.1668, 0.1663, 0.5113], ["Ga", 0.3333, 0.4993, 0.5115], ["Ga", 0.501, 0.8343, 0.5114], ["Ga", 0.4997, 0.3327, 0.5117], ["Ga", 0.6671, 0.6668, 0.511], ["Ga", 0.834, 0.9999, 0.512], ["Ga", 0.6667, 0.1668, 0.511], ["Ga", 0.8333, 0.5004, 0.512], ["Ga", 1.0, 0.8334, 0.5121], ["Ga", 0.0004, 0.3332, 0.5113], ["N", 0.0, 0.5, 0.499], ["N", 0.1667, 0.8333, 0.499], ["N", 0.0, 0.0, 0.499], ["N", 0.1667, 0.3333, 0.499], ["N", 0.3333, 0.6667, 0.499], ["N", 0.3333, 0.1667, 0.499], ["N", 0.5, 0.5, 0.499], ["N", 0.6667, 0.8333, 0.499], ["N", 0.5, 0.0, 0.499], ["N", 0.6667, 0.3333, 0.499], ["N", 0.8333, 0.6667, 0.499], ["N", 0.8333, 0.1667, 0.499], ["Ga", 0.0, 0.5, 0.4596], ["Ga", 0.1667, 0.8333, 0.4596], ["Ga", 0.0, 0.0, 0.4596], ["Ga", 0.1667, 0.3333, 0.4596], ["Ga", 0.3333, 0.6667, 0.4596], ["Ga", 0.3333, 0.1667, 0.4596], ["Ga", 0.5, 0.5, 0.4596], ["Ga", 0.6667, 0.8333, 0.4596], ["Ga", 0.5, 0.0, 0.4596], ["Ga", 0.6667, 0.3333, 0.4596], ["Ga", 0.8333, 0.6667, 0.4596], ["Ga", 0.8333, 0.1667, 0.4596], ["N", 0.1667, 0.6667, 0.4468], ["N", 0.3333, 1.0, 0.4468], ["N", 0.1667, 0.1667, 0.4468], ["N", 0.3333, 0.5, 0.4468], ["N", 0.5, 0.8333, 0.4468], ["N", 0.5, 0.3333, 0.4468], ["N", 0.6667, 0.6667, 0.4468], ["N", 0.8333, 1.0, 0.4468], ["N", 0.6667, 0.1667, 0.4468], ["N", 0.8333, 0.5, 0.4468], ["N", 0.0, 0.8333, 0.4468], ["N", 1.0, 0.3333, 0.4468], ["Ga", 0.1667, 0.6667, 0.4074], ["Ga", 0.3333, 1.0, 0.4074], ["Ga", 0.1667, 0.1667, 0.4074], ["Ga", 0.3333, 0.5, 0.4074], ["Ga", 0.5, 0.8333, 0.4074], ["Ga", 0.5, 0.3333, 0.4074], ["Ga", 0.6667, 0.6667, 0.4074], ["Ga", 0.8333, 1.0, 0.4074], ["Ga", 0.6667, 0.1667, 0.4074], ["Ga", 0.8333, 0.5, 0.4074], ["Ga", 0.0, 0.8333, 0.4074], ["Ga", 1.0, 0.3333, 0.4074], ["N", 0.0, 0.5, 0.3946], ["N", 0.1667, 0.8333, 0.3946], ["N", 0.0, 0.0, 0.3946], ["N", 0.1667, 0.3333, 0.3946], ["N", 0.3333, 0.6667, 0.3946], ["N", 0.3333, 0.1667, 0.3946], ["N", 0.5, 0.5, 0.3946], ["N", 0.6667, 0.8333, 0.3946], ["N", 0.5, 0.0, 0.3946], ["N", 0.6667, 0.3333, 0.3946], ["N", 0.8333, 0.6667, 0.3946], ["N", 0.8333, 0.1667, 0.3946], ["Ga", 0.0, 0.5, 0.3552], ["Ga", 0.1667, 0.8333, 0.3552], ["Ga", 0.0, 0.0, 0.3552], ["Ga", 0.1667, 0.3333, 0.3552], ["Ga", 0.3333, 0.6667, 0.3552], ["Ga", 0.3333, 0.1667, 0.3552], ["Ga", 0.5, 0.5, 0.3552], ["Ga", 0.6667, 0.8333, 0.3552], ["Ga", 0.5, 0.0, 0.3552], ["Ga", 0.6667, 0.3333, 0.3552], ["Ga", 0.8333, 0.6667, 0.3552], ["Ga", 0.8333, 0.1667, 0.3552], ["N", 0.1667, 0.6667, 0.3423], ["N", 0.3333, 1.0, 0.3423], ["N", 0.1667, 0.1667, 0.3423], ["N", 0.3333, 0.5, 0.3423], ["N", 0.5, 0.8333, 0.3423], ["N", 0.5, 0.3333, 0.3423], ["N", 0.6667, 0.6667, 0.3423], ["N", 0.8333, 1.0, 0.3423], ["N", 0.6667, 0.1667, 0.3423], ["N", 0.8333, 0.5, 0.3423], ["N", 0.0, 0.8333, 0.3423], ["N", 1.0, 0.3333, 0.3423], ["H", 0.3333, 1.0, 0.3218], ["H", 0.1667, 0.1667, 0.3218], ["H", 0.3333, 0.5, 0.3218], ["H", 0.5, 0.8333, 0.3218], ["H", 0.6667, 0.6667, 0.3218], ["H", 0.6667, 0.1667, 0.3218], ["H", 0.8333, 0.5, 0.3218], ["H", 0.0, 0.8333, 0.3218], ["H", 1.0, 0.3333, 0.3218], ["Ga", 0.0036, 0.5055, 0.9991], ["Ga", 0.1657, 0.8418, 0.9982], ["Ga", 0.9924, 0.9961, 0.0019], ["Ga", 0.1695, 0.3351, 0.0014], ["Ga", 0.3358, 0.6645, 0.0031], ["Ga", 0.3368, 0.1679, 0.0026], ["Ga", 0.5016, 0.502, 0.002], ["Ga", 0.6623, 0.8333, 0.9976], ["Ga", 0.4936, 0.9942, 0.9961], ["Ga", 0.6647, 0.3369, 0.0012], ["Ga", 0.8326, 0.6712, 0.9995], ["Ga", 0.8356, 0.1735, 0.0018], ["N", 0.1691, 0.6722, 0.0116], ["N", 0.3353, 0.0015, 0.0128], ["N", 0.1645, 0.1647, 0.0118], ["N", 0.3337, 0.497, 0.0149], ["N", 0.5005, 0.8342, 0.0126], ["N", 0.5004, 0.3358, 0.0147], ["N", 0.6663, 0.6689, 0.0129], ["N", 0.8291, 0.0037, 0.0129], ["N", 0.6637, 0.1672, 0.0109], ["N", 0.8349, 0.5039, 0.0115], ["N", 0.9979, 0.8333, 0.0135], ["N", 0.0042, 0.3384, 0.0129], ["Ga", 0.1667, 0.668, 0.0518], ["Ga", 0.334, 0.999, 0.052], ["Ga", 0.1661, 0.1662, 0.0525], ["Ga", 0.3337, 0.4996, 0.0536], ["Ga", 0.5015, 0.8347, 0.0519], ["Ga", 0.5002, 0.334, 0.0534], ["Ga", 0.6671, 0.6677, 0.0522], ["Ga", 0.8318, 0.9997, 0.0523], ["Ga", 0.6648, 0.1656, 0.0516], ["Ga", 0.8338, 0.5012, 0.0519], ["Ga", 0.0001, 0.8327, 0.0525], ["Ga", 0.0007, 0.3344, 0.0526], ["N", 0.0, 0.5, 0.0651], ["N", 0.1667, 0.8333, 0.0651], ["N", 0.0, 0.0, 0.0651], ["N", 0.1667, 0.3333, 0.0651], ["N", 0.3333, 0.6667, 0.0651], ["N", 0.3333, 0.1667, 0.0651], ["N", 0.5, 0.5, 0.0651], ["N", 0.6667, 0.8333, 0.0651], ["N", 0.5, 0.0, 0.0651], ["N", 0.6667, 0.3333, 0.0651], ["N", 0.8333, 0.6667, 0.0651], ["N", 0.8333, 0.1667, 0.0651], ["Ga", 0.0, 0.5, 0.1044], ["Ga", 0.1667, 0.8333, 0.1044], ["Ga", 0.0, 0.0, 0.1044], ["Ga", 0.1667, 0.3333, 0.1044], ["Ga", 0.3333, 0.6667, 0.1044], ["Ga", 0.3333, 0.1667, 0.1044], ["Ga", 0.5, 0.5, 0.1044], ["Ga", 0.6667, 0.8333, 0.1044], ["Ga", 0.5, 0.0, 0.1044], ["Ga", 0.6667, 0.3333, 0.1044], ["Ga", 0.8333, 0.6667, 0.1044], ["Ga", 0.8333, 0.1667, 0.1044], ["N", 0.1667, 0.6667, 0.1173], ["N", 0.3333, 1.0, 0.1173], ["N", 0.1667, 0.1667, 0.1173], ["N", 0.3333, 0.5, 0.1173], ["N", 0.5, 0.8333, 0.1173], ["N", 0.5, 0.3333, 0.1173], ["N", 0.6667, 0.6667, 0.1173], ["N", 0.8333, 1.0, 0.1173], ["N", 0.6667, 0.1667, 0.1173], ["N", 0.8333, 0.5, 0.1173], ["N", 0.0, 0.8333, 0.1173], ["N", 1.0, 0.3333, 0.1173], ["Ga", 0.1667, 0.6667, 0.1566], ["Ga", 0.3333, 1.0, 0.1566], ["Ga", 0.1667, 0.1667, 0.1566], ["Ga", 0.3333, 0.5, 0.1566], ["Ga", 0.5, 0.8333, 0.1566], ["Ga", 0.5, 0.3333, 0.1566], ["Ga", 0.6667, 0.6667, 0.1566], ["Ga", 0.8333, 1.0, 0.1566], ["Ga", 0.6667, 0.1667, 0.1566], ["Ga", 0.8333, 0.5, 0.1566], ["Ga", 0.0, 0.8333, 0.1566], ["Ga", 1.0, 0.3333, 0.1566], ["N", 0.0, 0.5, 0.1695], ["N", 0.1667, 0.8333, 0.1695], ["N", 0.0, 0.0, 0.1695], ["N", 0.1667, 0.3333, 0.1695], ["N", 0.3333, 0.6667, 0.1695], ["N", 0.3333, 0.1667, 0.1695], ["N", 0.5, 0.5, 0.1695], ["N", 0.6667, 0.8333, 0.1695], ["N", 0.5, 0.0, 0.1695], ["N", 0.6667, 0.3333, 0.1695], ["N", 0.8333, 0.6667, 0.1695], ["N", 0.8333, 0.1667, 0.1695], ["Ga", 0.0, 0.5, 0.2089], ["Ga", 0.1667, 0.8333, 0.2089], ["Ga", 0.0, 0.0, 0.2089], ["Ga", 0.1667, 0.3333, 0.2089], ["Ga", 0.3333, 0.6667, 0.2089], ["Ga", 0.3333, 0.1667, 0.2089], ["Ga", 0.5, 0.5, 0.2089], ["Ga", 0.6667, 0.8333, 0.2089], ["Ga", 0.5, 0.0, 0.2089], ["Ga", 0.6667, 0.3333, 0.2089], ["Ga", 0.8333, 0.6667, 0.2089], ["Ga", 0.8333, 0.1667, 0.2089], ["N", 0.1667, 0.6667, 0.2217], ["N", 0.3333, 1.0, 0.2217], ["N", 0.1667, 0.1667, 0.2217], ["N", 0.3333, 0.5, 0.2217], ["N", 0.5, 0.8333, 0.2217], ["N", 0.5, 0.3333, 0.2217], ["N", 0.6667, 0.6667, 0.2217], ["N", 0.8333, 1.0, 0.2217], ["N", 0.6667, 0.1667, 0.2217], ["N", 0.8333, 0.5, 0.2217], ["N", 0.0, 0.8333, 0.2217], ["N", 1.0, 0.3333, 0.2217], ["H", 0.3333, 1.0, 0.2422], ["H", 0.1667, 0.1667, 0.2422], ["H", 0.3333, 0.5, 0.2422], ["H", 0.5, 0.8333, 0.2422], ["H", 0.6667, 0.6667, 0.2422], ["H", 0.6667, 0.1667, 0.2422], ["H", 0.8333, 0.5, 0.2422], ["H", 0.0, 0.8333, 0.2422], ["H", 1.0, 0.3333, 0.2422], ["Ba", 0.5083, 0.8533, 0.6445], ["P", 0.0918, 0.6078, 0.7898], ["P", 0.3378, 0.4899, 0.9526], ["O", 0.9037, 0.5202, 0.6634], ["Ba", 0.1572, 0.05, 0.933], ["O", 0.8586, 0.7939, 0.6811], ["P", 0.683, 0.0599, 0.8611], ["Ba", 0.2477, 0.7493, 0.9348], ["Ba", 0.7597, 0.1459, 0.7135], ["O", 0.63, 0.7664, 0.6994], ["O", 0.6288, 0.4332, 0.8455], ["O", 0.5912, 0.1257, 0.7532], ["O", 0.8151, 0.1917, 0.6001], ["O", 0.3302, 0.973, 0.7568], ["O", 0.35, 0.6215, 0.9665], ["N", 0.4462, 0.2591, 0.7476], ["P", 0.9263, 0.4879, 0.6929], ["O", 0.8348, 0.1429, 0.8499], ["O", 0.2313, 0.936, 0.8969], ["O", 0.6539, 0.6732, 0.8481], ["O", 0.4898, 0.3242, 0.9224], ["O", 0.8008, 0.6776, 0.6021], ["O", 0.1632, 0.1803, 0.6434], ["O", 0.537, 0.5254, 0.5995], ["P", 0.5696, 0.6224, 0.7172], ["O", 0.2176, 0.4437, 0.8504], ["Ba", 0.1976, 0.9637, 0.8034], ["O", 0.7562, 0.9548, 0.6664], ["P", 0.4527, 0.1238, 0.7582], ["O", 0.9051, 0.3267, 0.7542], ["O", 0.0513, 0.8318, 0.8589], ["O", 0.6427, 0.654, 0.6416], ["O", 0.8485, 0.8503, 0.9214], ["P", 0.1828, 0.6582, 0.6107], ["Ba", 0.6277, 0.4116, 0.6608], ["O", 0.6591, 0.1542, 0.8804], ["Ba", 0.8826, 0.9215, 0.8496], ["O", 0.8497, 0.0453, 0.7661], ["P", 0.6759, 0.1762, 0.6119], ["O", 0.0378, 0.6948, 0.7748], ["O", 0.9396, 0.336, 0.9171], ["Ba", 0.7403, 0.152, 0.7963], ["N", 0.1622, 0.5407, 0.7688], ["Ba", 0.2844, 0.7385, 0.728], ["O", 0.7805, 0.4091, 0.7065], ["O", 0.1785, 0.7063, 0.8765], ["O", 0.4541, 0.6203, 0.7347], ["Ba", 0.0499, 0.808, 0.6493], ["O", 0.955, 0.9725, 0.9646], ["O", 0.694, 0.6375, 0.7334], ["Ba", 0.9842, 0.4311, 0.8584], ["Ba", 0.6001, 0.5971, 0.906], ["Ba", 0.7322, 0.4493, 0.7593], ["N", 0.0686, 0.2727, 0.7835], ["Ba", 0.4522, 0.197, 0.8714], ["O", 0.2007, 0.3572, 0.9624], ["P", 0.9991, 0.1045, 0.7765], ["O", 0.6588, 0.9263, 0.876], ["O", 0.3234, 0.6824, 0.5991], ["N", 0.4547, 0.2215, 0.7829], ["N", 0.4733, 0.471, 0.9623], ["O", 0.6589, 0.2992, 0.6012], ["Ba", 0.9991, 0.3368, 0.6412], ["O", 0.9865, 0.3873, 0.6918], ["P", 0.1694, 0.1712, 0.6132], ["P", 0.6578, 0.6624, 0.6117], ["O", 0.6323, 0.3589, 0.9641], ["P", 0.4928, 0.336, 0.9528], ["O", 0.3309, 0.9566, 0.653], ["P", 0.788, 0.8779, 0.6878], ["O", 0.2192, 0.9553, 0.6971], ["O", 0.6473, 0.5655, 0.8017], ["O", 0.8305, 0.7061, 0.9622], ["P", 0.6059, 0.5405, 0.831], ["O", 0.4508, 0.9515, 0.6951], ["N", 0.0137, 0.5035, 0.9605], ["O", 0.0248, 0.6256, 0.7077], ["O", 0.159, 0.7799, 0.6014], ["O", 0.3072, 0.9316, 0.8502], ["N", 0.6827, 0.8338, 0.9599], ["O", 0.1622, 0.8701, 0.9625], ["O", 0.1936, 0.7008, 0.8117], ["P", 0.8228, 0.8366, 0.952], ["O", 0.4333, 0.4809, 0.8284], ["P", 0.3133, 0.3813, 0.8509], ["O", 0.6872, 0.181, 0.6421], ["Ba", 0.2596, 0.2169, 0.7062], ["O", 0.1877, 0.6486, 0.6408], ["O", 0.2527, 0.2316, 0.8416], ["P", 0.1875, 0.849, 0.8705], ["O", 0.3954, 0.4087, 0.8767], ["O", 0.5528, 0.0339, 0.6015], ["O", 0.8636, 0.2223, 0.9623], ["O", 0.0576, 0.5192, 0.5996], ["O", 0.5064, 0.4969, 0.6982], ["Ba", 0.3583, 0.4153, 0.7763], ["Ba", 0.978, 0.8279, 0.7314], ["O", 0.0457, 0.0288, 0.6025], ["P", 0.3627, 0.0095, 0.6819], ["O", 0.3074, 0.1856, 0.6021], ["Ba", 0.6733, 0.0285, 0.9292], ["O", 0.6492, 0.7912, 0.6007], ["O", 0.4804, 0.9659, 0.9601], ["O", 0.342, 0.5159, 0.9229], ["O", 0.1504, 0.2927, 0.6008], ["O", 0.9941, 0.0252, 0.8028], ["N", 0.9672, 0.45, 0.8004], ["O", 0.3691, 0.2002, 0.9647], ["Ba", 0.3946, 0.7408, 0.8442], ["O", 0.874, 0.9805, 0.7102], ["P", 0.0246, 0.3857, 0.7749], ["P", 0.9461, 0.3612, 0.9467], ["O", 0.439, 0.1708, 0.6839], ["O", 0.5836, 0.0131, 0.8366], ["O", 0.0994, 0.0886, 0.7568]]}, "definitions": "The barrier for holes is the channel's valence edge less the insulator's, and that for electrons is the insulator's conduction edge less the channel's. By our own rule, the glass's valence edge passes over one filled level for every 20 anions, which in oxides usually puts it 0.2 to 0.7 eV under the highest, and with nitrogen can put it further. Its conduction edge passes over up to as many empty levels that are spread over fewer than ten atoms.", "run_times": ["r²SCAN and HSE06 on the channel's crystal (4 atoms): 11 s on 16 vCPUs (Intel Xeon).", "melt, quench and vibrations of the glass with PET-MAD, 6 runs (101 atoms): 1,425 to 1,992 s each on 4 vCPUs (AMD EPYC).", "r²SCAN relaxation of the glass in the DFT code, 4 runs (101 atoms): 252 to 942 s each on 16 vCPUs (Intel Xeon).", "levels of the glass in the DFT code, once with HSE06 and twice with dielectric-dependent PBE0, 4 runs (101 atoms): 474 to 612 s each on 16 vCPUs (Intel Xeon).", "r²SCAN relaxation of the glass in the DFT code, with no result, 2 runs: 806 to 1,921 s each on 16 vCPUs (Intel Xeon).", "melt and quench of the insulator on the channel with PET-MAD, 10 runs (283 atoms): 551 to 1,664 s each on 16 vCPUs (AMD EPYC, Intel Xeon).", "r²SCAN relaxation of the stack in the DFT code, 10 runs (373 atoms): 725 to 2,086 s each on 16 vCPUs (Intel Xeon)."]}